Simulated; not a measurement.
{"formula": "LiScPdGe", "space_group": "F-43m", "property": "lattice thermal conductivity", "of": {"temperature_K": 600}, "method": {"name": "the phonons' Boltzmann equation with three-phonon, four-phonon and isotope scattering, and wave-like tunnelling between branches, on forces from r²SCAN", "program": "The DFT code, phono3py 4.13 and FourPhonon 1.3, with our own scripts for the force constants", "known_error": "In our test of r²SCAN near 300 K on 44 crystals that are bonded in three dimensions, it lay typically 13% above single crystals' measured values and 50% above polycrystals', and one in ten was off by a factor of 2."}, "notes": ["The crystal is taken as perfectly ordered, and any mixing of its elements on one kind of site, as in a solid solution, would usually lower the conductivity, and greatly if their masses differ widely.", "The conductivity is a mean over directions, for the perfect lattice as it is at 0 K, whether or not that survives to this temperature.", "The force constants were fitted to the forces in 84 randomly displaced supercells, with Born charges found by perturbation theory with r²SCAN.", "The strongest bonds set the cubic forces' share, which says little of a loosely held atom.", "The carriers' medians are weighted by the heat that each mode carries, and that of the free path needn't be the product of the other two. These medians follow whichever modes still carry the heat, so more scattering can raise them.", "Branches are counted from the lowest at each wavevector.", "The phonons' mesh has 3,375 wavevectors, and a listed mode's share of the heat is that of all its equivalent wavevectors together. The modes nearest Γ also stand for the longer waves that the mesh misses, so their shares, and those of the lowest frequencies, depend on the mesh.", "Tunnelling between branches is in the conductivity, and is left out of the shares of the heat and of the medians.", "Wavevectors q are in the reciprocal axes of the conventional cell.", "The remaining notes are on the crystal's structure and ground state.", "In an intermetallic compound, boride, carbide or silicide of a transition metal, the gap in r²SCAN can be too wide as well as too narrow."], "values": {"conductivity_W_per_m_K": 3.3, "isotopically_pure_conductivity_W_per_m_K": 3.4, "conductivity_in_100_nm_grains_W_per_m_K": 2.7, "frequency_below_which_heat_is_carried_in_100_nm_grains_cm-1": {"50%": 73, "90%": 144}, "percent_of_heat_by_the_lowest_three_branches_in_100_nm_grains": 90, "lattice_thermal_diffusivity_mm2_per_s": 1.3, "isochoric_heat_capacity_MJ_per_m3_K": 2.64, "heat_carriers": {"median_free_path_nm": 16, "median_speed_km_per_s": 2.6, "median_lifetime_ps": 4.9, "percent_of_heat_capacity_that_carries_half_the_heat": 1.5}, "frequency_below_which_heat_is_carried_cm-1": {"50%": 66, "90%": 121}, "percent_of_heat_by_frequency_cm-1": {"0 to 20": 5, "20 to 40": 20, "40 to 60": 15, "60 to 80": 24, "80 to 100": 20, "100 to 120": 5, "120 to 140": 2, "140 to 160": 4, "over 160": 4}, "percent_of_heat_by_branch": {"1": 35, "2": 26, "3": 31, "4": 2, "5": 3, "6": 1, "7 to 12": 3}, "modes_that_carry_the_most_heat": [{"branch": 3, "at": "q = (2/15, 0, 0)", "equivalent_wavevectors": 6, "frequency_cm-1": 33, "speed_km_per_s": 4.6, "lifetime_ps": 36, "percent_of_heat": 4.8}, {"branch": 3, "at": "q = (1/5, 1/15, 1/15)", "equivalent_wavevectors": 24, "frequency_cm-1": 62, "speed_km_per_s": 5.0, "lifetime_ps": 8.3, "percent_of_heat": 4.0}, {"branch": 3, "at": "q = (1/15, 1/15, 1/15)", "equivalent_wavevectors": 8, "frequency_cm-1": 36, "speed_km_per_s": 5.7, "lifetime_ps": 13, "percent_of_heat": 3.9}, {"branch": 1, "at": "q = (1/5, 1/15, 1/15)", "equivalent_wavevectors": 24, "frequency_cm-1": 33, "speed_km_per_s": 3.4, "lifetime_ps": 11, "percent_of_heat": 2.5}, {"branch": 3, "at": "q = (2/15, 2/15, 0)", "equivalent_wavevectors": 12, "frequency_cm-1": 55, "speed_km_per_s": 5.1, "lifetime_ps": 9.2, "percent_of_heat": 2.5}, {"branch": 1, "at": "q = (1/3, 1/5, 1/15)", "equivalent_wavevectors": 48, "frequency_cm-1": 47, "speed_km_per_s": 3.0, "lifetime_ps": 7.4, "percent_of_heat": 2.2}, {"branch": 1, "at": "q = (4/15, 2/15, 0)", "equivalent_wavevectors": 24, "frequency_cm-1": 39, "speed_km_per_s": 3.6, "lifetime_ps": 8.7, "percent_of_heat": 1.9}, {"branch": 1, "at": "q = (1/15, 1/15, 1/15)", "equivalent_wavevectors": 8, "frequency_cm-1": 16, "speed_km_per_s": 2.6, "lifetime_ps": 30, "percent_of_heat": 1.9}], "heat_capacity_weighted_anharmonic_linewidth_percent_of_frequency": 2.5, "cubic_forces_at_classical_thermal_displacements_percent_of_harmonic": 22, "four_phonon_percent_of_heat_carrying_phonons_scattering": 12, "tunnelling_percent_of_conductivity": 5}, "structure": {"cell": {"a": 6.253}, "sites": [["Li", "4a", 0, 0, 0], ["Sc", "4c", 0.25, 0.25, 0.25], ["Pd", "4b", 0.5, 0.5, 0.5], ["Ge", "4d", 0.75, 0.75, 0.75]], "relaxed_in": "r²SCAN", "starting_structure": "a calculated one from the Open Quantum Materials Database"}, "ground_state": {"method": "r²SCAN", "program": "dft", "energy_above_hull_meV_per_atom": 0, "magnetic_order": "none"}, "notes_on_the_results": {"notes": ["The conductivity would be 15% higher without four-phonon scattering, and 1% higher in the relaxation-time approximation.", "Our own correction for the longest sound waves, which phono3py's mesh samples poorly, gives 8% of the conductivity.", "The grains' walls are taken to scatter every phonon. The conductivity in grains includes 0.16 W/(m K) of tunnelling, which was calculated again with the walls' scattering added to the modes' widths.", "Tunnelling isn't calculated again for the mean values without four-phonon scattering and with one isotope of each element, but is held at 0.18 W/(m K).", "By the fitted force constants, the lowest optical mode at Γ is 155 cm⁻¹, with 55% of its kinetic energy on Ge and 43% on Pd; and the lowest mode of the waves that double the cell, at L, is 87 cm⁻¹, moving the atoms mostly across the wavevector, with 77% of its kinetic energy on Pd, 11% on Sc and 11% on Ge. A mode can be low because its atoms are heavy, so these shares needn't show which atom is held most loosely.", "A separate calculation of its harmonic spectrum, by frozen waves, found no imaginary mode at its own wavevectors."]}, "run_times": {"this_property": ["Drawing of randomly displaced supercells: 1 s on 4 vCPUs (AMD EPYC).", "r²SCAN single point, 84 runs: from 16 s (16 atoms, 24 k-points) to 72 s (32 atoms, 18 k-points) on 4 vCPUs (Intel Xeon), summing to 50 min.", "r²SCAN single point, 4 runs (32 atoms): from 11 s (24 k-points) to 36 s (36 k-points) on 16 vCPUs (Intel Xeon), summing to 1.8 min.", "r²SCAN DFPT permittivity and Born charges with their ground state (4 atoms, 7×7×7 k-mesh, further k-points of its own for the field's response): 30 s on 4 vCPUs (Intel Xeon).", "phono3py and FourPhonon, phonon Boltzmann transport with three-phonon scattering and randomly sampled four-phonon processes, after a fit of force constants to given forces (4 atoms, 3,375 three-phonon q-points): 1.8 min on 16 vCPUs (AMD EPYC).", "Together these used 4.3 vCPU-hours."]}}